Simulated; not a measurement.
{"formula": "Ba2AgAu3Sb4", "space_group": "P-4m2", "property": "relaxed structure and formation energy", "method": {"name": "r²SCAN+rVV10", "program": "dft"}, "notes": ["A learned potential took the relaxation's first steps, and DFT finished it. No distortion of lower symmetry was looked for, except any that an order of spins or orbitals brings, so the crystal may be unstable against one.", "The values with spin–orbit coupling rest on a further run, with no atom moved. All the others leave it out.", "The hull is built from a list of measured and predicted phases of these elements, in the same method. Most of those were relaxed by a learned potential and then loosely by DFT, which in a few left the potential's cell as it was.", "In our tests the cohesive energies of 22 transition metals missed by 0.4 eV per atom on average, and a compound carries its elements' errors in proportion.", "The states at the Fermi level are averaged over about 0.1 eV.", "A label such as Au1 counts that element's sites, in the structure's order.", "The formation energy is relative to bcc Ba, fcc Ag, fcc Au and rhombohedral Sb.", "Our list of phases has no other structure of this formula, so none was compared."], "structure": {"cell": {"a": 4.862, "c": 11.194}, "sites": [["Ba", "2g", 0, 0.5, 0.243], ["Ag", "1a", 0, 0, 0], ["Au", "1b", 0.5, 0.5, 0], ["Au", "2g", 0, 0.5, 0.6291], ["Sb", "1c", 0.5, 0.5, 0.5], ["Sb", "1d", 0, 0, 0.5], ["Sb", "2g", 0, 0.5, 0.8702]], "relaxed_in": "r²SCAN+rVV10", "before_relaxation": {"source": "a calculated one from the Alexandria database", "space_group": "P-4m2", "cell": {"a": 4.94, "c": 11.318}, "sites": [["Ba", "2g", 0, 0.5, 0.2437], ["Ag", "1a", 0, 0, 0], ["Au", "1b", 0.5, 0.5, 0], ["Au", "2g", 0, 0.5, 0.6292], ["Sb", "1c", 0.5, 0.5, 0.5], ["Sb", "1d", 0, 0, 0.5], ["Sb", "2g", 0, 0.5, 0.8712]]}}, "values": {"formation_energy_eV_per_atom": -0.651, "energy_above_hull_meV_per_atom": 4, "cohesive_energy_eV_per_atom": 3.68, "band_gap_eV": 0.0, "states_at_fermi_level_per_eV_per_atom": 0.38, "unenhanced_sommerfeld_coefficient_mJ_per_K2_per_mol_of_atoms": 0.89, "density_g_per_cm3": 9.17, "volume_Å3_per_atom": 26.46, "magnetic_order": "none", "formation_energy_with_spin_orbit_eV_per_atom": -0.655, "band_gap_with_spin_orbit_eV": 0.0, "states_at_fermi_level_with_spin_orbit_per_eV_per_atom": 0.37, "dimensions_of_bonding": 3, "is_polar": false, "nearest_neighbours_Å": {"Au–Sb": 2.7, "Ag–Sb": 2.83, "Ba–Ag": 3.65}, "neighbours": {"Ba": "2 Ag at 3.65 Å, 6 Au (2 at 3.65 and 4 at 3.72 Å) and 8 Sb (4 at 3.66 and 4 at 3.77 Å) [1 more Sb at 4.17 Å]", "Ag": "4 Sb at 2.83 Å, 4 Au at 3.44 Å and 4 Ba at 3.65 Å", "Au1": "4 Sb at 2.83 Å, 4 Ag at 3.44 Å and 4 Ba at 3.65 Å", "Au2": "5 Sb (1 at 2.70 and 4 at 2.83 Å) and 4 Ba at 3.72 Å", "Sb1 and Sb2": "4 Au at 2.83 Å, 4 Sb at 3.44 Å and 4 Ba at 3.77 Å [distorted cuboctahedron]", "Sb3": "3 Au (1 at 2.70 and 2 at 2.83 Å), 2 Ag at 2.83 Å and 4 Ba at 3.66 Å [1 more Ba at 4.17 Å]"}, "lowest_mixture_of_other_formulas": [{"formula": "BaAuSb", "space_group": "P6_3/mmc", "share_of_atoms": 0.6, "formation_energy_eV_per_atom": -1.061, "structure_is_from": "the Materials Project"}, {"formula": "AuSb2", "space_group": "Pa-3", "share_of_atoms": 0.2, "formation_energy_eV_per_atom": -0.055, "structure_is_from": "the Materials Project"}, {"formula": "Ag3Au", "space_group": "Pm-3m", "share_of_atoms": 0.133, "formation_energy_eV_per_atom": -0.058, "structure_is_from": "the Materials Project"}, {"formula": "Sb", "share_of_atoms": 0.067}], "energy_above_that_mixture_meV_per_atom": 4}, "notes_on_the_results": {"notes": ["The relaxed crystal is itself among the listed phases, one from Alexandria.", "No lower state came from starting with parallel spins."], "on_the_method": {"known_error": "On compounds with a large volume per atom in our tests, it missed measured formation enthalpies by 0.06 eV per atom and volumes by 1.7% on average. Its competing phases and elements may have used any of our builds. Put on one zero, their energies agreed within 0.13 meV per atom in nine of ten, but about one magnetic run in fifty ended in another state."}}, "run_times": {"relaxation_and_ground_state": ["The learned potential PET-MAD, first guess at the structure, which DFT may not use (10 atoms): 11 s on 4 vCPUs (Intel Xeon).", "r²SCAN+rVV10 single point, 5 runs (10 atoms): from 17 s (128 k-points, light settings) to 33 s (300 k-points) on 4 vCPUs (AMD EPYC), summing to 2.0 min.", "r²SCAN+rVV10 relaxation, 2 runs (10 atoms): 12 s (144 k-points, 6 steps) and 16 s (300 k-points, 5 steps) on 16 vCPUs (AMD EPYC).", "r²SCAN+rVV10 single point with band energies (10 atoms, 192 k-points, bands at 104 k-points): 18 s on 16 vCPUs (AMD EPYC).", "r²SCAN+rVV10 single point with density of states (10 atoms, 72 k-points, 576-point k-mesh for the density of states): 14 s on 16 vCPUs (AMD EPYC).", "r²SCAN+rVV10+SOC single point with density of states (10 atoms, 72 k-points, 576-point k-mesh for the density of states): 46 s on 16 vCPUs (Intel Xeon).", "Together these used 37 vCPU-minutes."]}}